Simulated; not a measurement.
{"formula": "Sr3Ge2B6O16", "space_group": "P-1", "property": "point defect", "of": {"defect": "Sb on Ge's site"}, "method": {"name": "HSE06 supercell at one k-point, with the atoms held where r²SCAN left them after a search in PBEsol, and corrected for its size", "program": "VASP 6.6.1, with our DFT code for the band gap and the permittivities, and pydefect 0.10.1 for the correction", "known_error": "Twenty donors' levels were 0.13 eV from measured ones on average, but the eight deeper than 0.1 eV were 0.3 off and the worst 1.2; it binds localised holes less deeply than our study in r²SCAN, by up to 2 eV in the widest gaps."}, "notes": ["Charges from +1 to −1 were calculated, in a supercell of 108 atoms whose images lie 10.2 Å apart. There, at one mean-value k-point, away from Γ, VASP relaxed eleven defect structures with PBEsol, and then, with r²SCAN, the best at each charge that the defect held. A relaxation stops, often at its first step in the second functional, once it is predicted to gain under 4 meV more in the first or 8 meV in the second, and that gain is counted. One that runs out of steps may have up to 50 meV left. The size correction (after Kumagai and Oba) uses a static permittivity of 7.4 to 9.2 by axis.", "Only the nearest neighbours are listed, so longer bonds may be left out.", "The remaining notes are on the crystal's structure and ground state.", "The gap in r²SCAN is typically 20 to 30% too narrow, by our tests."], "caution": "Some of these results are doubtful; see the notes after them.", "values": {"host_band_gap_eV": 6.61, "stable_charges": [1, -1], "further_charges_may_be_stable": true, "transition_levels": [{"charges": "+1/-1", "above_valence_band_eV": 3.42, "below_conduction_band_eV": 3.19}]}, "structure": {"cell": {"a": 5.005, "b": 7.343, "c": 8.483, "alpha": 76.49, "beta": 77.2, "gamma": 89.74}, "sites": [["Sr", "1a", 0, 0, 0], ["Sr", "2i", 0.0967, 0.593, 0.7575], ["Ge", "2i", 0.2991, 0.1856, 0.553], ["B", "2i", 0.2707, 0.7422, 0.3042], ["B", "2i", 0.46, 0.3117, 0.9606], ["B", "2i", 0.4611, 0.0903, 0.2409], ["O", "2i", 0.0293, 0.3074, 0.6406], ["O", "2i", 0.1869, 0.3216, 0.9883], ["O", "2i", 0.266, 0.1827, 0.3535], ["O", "2i", 0.2935, 0.9639, 0.6885], ["O", "2i", 0.3312, 0.9347, 0.2043], ["O", "2i", 0.3748, 0.6112, 0.1974], ["O", "2i", 0.3871, 0.704, 0.454], ["O", "2i", 0.409, 0.7719, 0.9147]], "relaxed_in": "r²SCAN", "starting_structure": "a measured one from the Crystallography Open Database"}, "ground_state": {"method": "r²SCAN", "program": "our DFT code", "energy_above_hull_meV_per_atom": 0, "magnetic_order": "none"}, "notes_on_the_results": {"notes": ["VASP then ran HSE06 on four of the defect's structures and on the perfect cell, with the atoms held. Those are the states that were stable in r²SCAN or might become so, and the hybrid hasn't tested any other charge. The valence-band top is the perfect cell's highest level, moved by r²SCAN's step from its k-point to the true top, and the gap of 6.6 eV is HSE06's by our DFT code.", "As the Fermi level rises through the gap, the defect's charge goes from +1 to −1. (+1/−1) lies 3.42 eV above the valence-band top and 3.19 eV below the conduction-band bottom. It takes more than one electron at once, but there the charge 0 lies 0.02 eV higher, so near that a negative U isn't shown.", "Counting from the valence-band top, the study from r²SCAN's energies, in the same gap, has (+1/0) unsettled at 3.07 eV; (0/−1) at 3.58 eV. That study's energy at a charge of 0 isn't plain r²SCAN's, whose self-interaction tends to spread a carrier. The trapped hole's energy is taken from its orbital, as calculated in the same structure without that carrier.", "At a charge of +1, it has 4 O at 1.89 Å, where Ge had 4 O at 1.75 Å. At a charge of −1, it has 4 O at 2.02 to 2.11 Å, where Ge had 4 O at 1.75 Å, and lies 0.5 Å off the site.", "With self-interaction taken out, the study in r²SCAN traps a hole 3.58 eV from the valence-band top, at a charge of 0. Methods can differ by half an eV or more on such a carrier, even on one structure.", "HSE06 often makes so wide a gap too narrow, by a few tenths of an eV or, in the widest, by over 2 eV, so levels may lie further from one edge or both than is given, and one just inside the true gap may be missed."]}, "run_times": {"this_property": ["Our DFT code, r²SCAN single point (27 atoms, 36 k-points): 20 s on 4 vCPUs (Intel Xeon).", "Our DFT code, HSE06 single point with band energies (27 atoms, 24 k-points, bands at 1 k-point): 2.9 min on 16 vCPUs (Intel Xeon).", "Our DFT code, r²SCAN single point with band energies (27 atoms, 72 k-points, bands at 4 k-points): 16 s on 16 vCPUs (Intel Xeon).", "Our DFT code, r²SCAN DFPT Γ-point phonons, permittivity and Born charges with their ground state (27 atoms, 36 k-points, further k-points of its own for the field's response): 73 s on 16 vCPUs (AMD EPYC).", "pydefect, finite-size charge corrections, 19 runs: 2 to 3 s each on 4 vCPUs, summing to 42 s.", "Its runs, timed or not, include those on the perfect crystal, and the semilocal search for the defect's structures."]}}